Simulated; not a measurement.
{"formula": "MgMnO2", "space_group": "Fd-3m", "property": "orbital make-up of the electronic states", "method": {"name": "r²SCAN+U (U = 1.7 eV on Mn), with Löwdin's projections of the states", "program": "our DFT code", "known_error": "In our tests on eleven compounds of Cr to Ni, VASP's U, which acts on other orbitals than our DFT code's, gave the d states 1 to 9 points more of the valence edge, in one made the lowest empty state another band's, and moved the d states' centre up by up to 0.4 eV and the anion's p down by up to 0.6 in the five where those were compared, while another choice of orbitals often changes a share by 10 to 60% of itself."}, "notes": ["Our DFT code projects the states on free atoms' orbitals, made orthogonal by Löwdin's method, and our own script averages over energy, so counts and shares are approximate.", "A shell's centre is the mean energy of the middle 80% of its filled states, over all its element's atoms, and its marks are the means around their 10% and 90% points. Its count includes its share of the bonds, so a formally empty shell has one too.", "What a shell has below the lowest energy that is counted, as in the 2s bands of N, O and F, is left out, so its count can be short.", "Energies are from the valence-band top, and states are counted down to −12 eV. A shell may have gaps between its marks, so its centre is a mean and needn't be a level. Weight in a distant band can pull a mark far out, and the centre too.", "The U lowers the filled states of the shell that it acts on and raises the empty ones, so these figures depend on its size.", "The shares of the highest filled and the lowest empty state are means over any states that are degenerate with them. Those within 0.3 eV can differ, since a flatter band nearby can outweigh that state.", "The remaining notes are on the crystal's structure and ground state.", "In our tests on oxides of divalent Mn or Ni, the gap in r²SCAN with a U was mostly too narrow, by up to 1.8 eV.", "r²SCAN+U can choose the wrong magnetic order, or give one to a crystal that really has none."], "caution": "Some of these results are doubtful; see the notes after them.", "structure": {"origin_choice": 2, "cell": {"a": 8.661}, "sites": [["Mg", "16c", 0, 0, 0], ["Mn", "16d", 0.5, 0.5, 0.5], ["O", "32e", 0.2448, 0.2448, 0.2448]], "relaxed_in": "r²SCAN+U (U = 1.7 eV on Mn)", "starting_structure": "a calculated one from the Materials Project"}, "values": {"filled_shells": {"Mn 3d": {"electrons_per_atom": 5.2, "centre_eV": -2.71, "lower_mark_eV": -5.2, "upper_mark_eV": -0.4}, "O 2p": {"electrons_per_atom": 5.4, "centre_eV": -3.76, "lower_mark_eV": -5.7, "upper_mark_eV": -1.3}}, "shares_within_0.3_eV_of_the_valence_band_top_percent": {"O 2p": 49, "Mn 3d": 48, "the rest": 3}, "shares_within_0.3_eV_of_the_conduction_band_bottom_percent": {"O 2p": 5, "Mn 3d": 1, "the rest": 94}, "shares_of_the_highest_filled_state_percent": {"O 2p": 51, "Mn 3d": 47, "the rest": 2}, "shares_of_the_lowest_empty_state_percent": {"O 2p": 2, "Mn 3d": 1, "the rest": 98}}, "ground_state": {"method": "r²SCAN+U", "program": "our DFT code", "energy_above_hull_meV_per_atom": 19, "magnetic_order": "antiferromagnetic"}, "notes_on_the_results": {"notes": ["The rest of the states lies in shells that aren't named, such as most elements' outer s, or in no orbital, as between the atoms. At the conduction-band bottom it is so large that the named shells are a poor description. Most metals' empty p shells aren't projected on, so their neighbours' counts and shares take in part of that weight.", "The remaining notes are on the crystal's structure and ground state.", "In its magnetic order, a distortion shifts atoms by up to 0.02 Å, which is averaged out in the structure that is given."]}, "run_times": {"this_property": ["Our DFT code, r²SCAN+U single point with density of states (32 atoms, 48 k-points, 567-point k-mesh for the density of states, spin-polarised): 4.3 min on 16 vCPUs (Intel Xeon)."]}}